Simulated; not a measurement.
{"formula": "TeO2", "space_group": "Fdd2", "property": "band gap under pressure", "method": {"name": "r²SCAN, from cells of slightly less and more volume with the shape and atoms relaxed, at 0 K", "program": "dft", "known_error": "In our tests of r²SCAN on nine mostly stiff crystals without moments, the gap's dE/d ln V was on average 1.0 eV from the measured one and its dE/dP 7 meV per GPa, though a soft crystal's error per GPa can be many times that."}, "notes": ["The slopes leave out spin–orbit coupling, which can change them.", "The remaining notes are on the crystal's structure and ground state.", "The gap in r²SCAN is typically 20 to 30% too narrow, by our tests."], "caution": "Some of these results are doubtful; see the notes after them.", "values": {"gap_slope_with_pressure_meV_per_GPa": -22.9, "gap_slope_with_log_volume_eV": 0.76, "least_direct_gap_slope_with_log_volume_eV": -0.75, "hydrostatic_bulk_modulus_GPa": 33.3}, "measured": ["Measured on TeO2 (paratellurite, P41212): bulk modulus 45 GPa (298 K, adiabatic).", "Measured on TeO2 (tetragonal, P41212): bulk modulus 43.22 GPa (298 K, isothermal, Hill average from single-crystal constants, ultrasonic pulse).", "Measured on TeO2 (tetragonal, P41212): bulk modulus 43.73 GPa (298 K, adiabatic, Hill average from single-crystal constants, ultrasonic pulse)."], "structure": {"cell": {"a": 8.207, "b": 10.389, "c": 4.496}, "sites": [["Te", "8a", 0, 0, 0], ["O", "16b", 0.1015, 0.1879, 0.9641]], "relaxed_in": "r²SCAN", "starting_structure": "a calculated one from the Alexandria database"}, "ground_state": {"method": "r²SCAN", "program": "dft", "energy_above_hull_meV_per_atom": 14, "band_gap_eV": 3.56, "band_gap_with_spin_orbit_eV": 3.52, "magnetic_order": "none"}, "notes_on_the_results": {"notes": ["With 2% less and more volume (steps of 0.02 in ln V), and the shape and atoms relaxed, the pressure changes by +0.71 and −0.62 GPa, which is a bulk modulus of 33.3 GPa. Each 1% of volume changes a by 0.33%, b by 0.08% and c by 0.59%.", "The r²SCAN gap changes by −16 meV when squeezed and by +15 meV when stretched, so dE/d ln V is 0.76 eV and dE/dP is −22.9 meV per GPa.", "The least direct gap changes by +14 meV when squeezed and by −16 meV when stretched, so its dE/d ln V is −0.75 eV and its dE/dP is 22.4 meV per GPa.", "A slope of under 1 eV in the volume is within the method's error, so even its sign is unsure.", "The remaining notes are on the crystal's structure and ground state.", "The crystal lies 14 meV per atom above another structure of this formula, a measured one (COD 1530871) in space group P4_32_12."]}, "run_times": {"this_property": ["r²SCAN relaxation in a fixed cell, 6 runs (6 atoms, 480 k-points): from 3 s (1 step) to 10 s (4 steps) on 16 vCPUs (AMD EPYC), summing to 39 s.", "r²SCAN single point with band energies, 3 runs (6 atoms, 5×5×5 k-mesh): from 5 s (bands at 62 k-points) to 8 s (bands at 63 k-points) on 4 vCPUs, summing to 21 s.", "Together these used 12 vCPU-minutes."]}}